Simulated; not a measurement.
{"formula": "Y6CoPt2", "space_group": "P2_1/c", "property": "electric field gradients and quadrupole couplings", "method": {"name": "r²SCAN", "program": "dft", "known_error": "These runs use's own PAW data, which differ from the ground state's."}, "notes": ["The gradients are for atoms at rest. Vzz is the tensor's principal value of largest size. A coupling is the size of eQVzz/h, for the isotope's tabulated quadrupole moment Q (Stone, IAEA, INDC(NDS)-0833, 2021). A site's number counts its element's sites in the structure's order.", "Spin–orbit coupling is left out, which can move the gradients at and beside Pt. In our tests it moved some heavy elements' by next to nothing, and Bi's in Bi₂Se₃ by over half.", "We haven't compared a gradient at Pt with measurement, so the known error doesn't cover it.", "The remaining notes are on the crystal's structure and ground state.", "r²SCAN puts the magnetic metals Cr, Fe and Co too low in energy beside many of their compounds, so one that has been made can seem unstable, most of all where that element is among its competing phases."], "caution": "Some of these results are doubtful; see the notes after them.", "values": {"sites": {"Y1": {"Vzz_1e21_V_per_m2": 4.33, "asymmetry": 0.26}, "Y2": {"Vzz_1e21_V_per_m2": 2.05, "asymmetry": 0.53}, "Y3": {"Vzz_1e21_V_per_m2": -5.34, "asymmetry": 0.81}, "Co": {"Vzz_1e21_V_per_m2": 1.09, "asymmetry": 0.83, "isotope": "59Co", "quadrupole_coupling_size_MHz": 11.1, "highest_NQR_line_MHz": 2.2}, "Pt": {"Vzz_1e21_V_per_m2": -19.5, "asymmetry": 0.84, "Vzz_axis": "at 81° to its shortest bond (to Y)"}}}, "structure": {"cell": {"a": 6.578, "b": 7.27, "c": 11.666, "beta": 123.08}, "sites": [["Y", "4e", 0.1106, 0.1818, 0.4357], ["Y", "4e", 0.2608, 0.6733, 0.4301], ["Y", "4e", 0.3941, 0.0379, 0.2502], ["Co", "2a", 0, 0, 0], ["Pt", "4e", 0.1939, 0.1147, 0.7417]], "relaxed_in": "r²SCAN", "starting_structure": "a calculated one from the Alexandria database"}, "ground_state": {"method": "r²SCAN", "program": "dft", "energy_above_hull_meV_per_atom": 63, "magnetic_order": "none"}, "notes_on_the_results": {"notes": ["By Löwdin's projections in the DFT code, Pt's d orbitals hold 9.02 electrons, and dxy + dx²−y² − (dxz + dyz)/2 − dz² is −0.02, with z along the axis of Vzz. These counts move charge from anions to cations, so they compare only between sites with like neighbours, and to about 0.03 electron. A positive imbalance makes Vzz more positive, but uneven p orbitals, which aren't counted, often outweigh it.", "The gradient at Pt is what is left of large parts that cancel.", "At Y1, Y2, Y3 and Co, a coarser mesh of k-points may change the gradient by up to a quarter, or by 0.04 × 10²¹ V/m² where it is small.", "Where the asymmetry is near 1, Vzz's sign and axis say little."]}, "run_times": {"this_property": ["r²SCAN single point with electric field gradients (18 atoms, 420 k-points): 94 s on 16 vCPUs (Intel Xeon).", "r²SCAN single point with electric field gradients on a coarser k-mesh as a check (18 atoms, 200 k-points): 1.7 min on 4 vCPUs (Intel Xeon).", "r²SCAN single point (18 atoms, 200 k-points): 42 s on 16 vCPUs (AMD EPYC).", "Together these used 43 vCPU-minutes."]}}